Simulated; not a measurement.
{"formula": "CuBS2", "space_group": "I-42d", "property": "barrier to an ion's migration", "of": {"ion": "Cu", "charge": 1, "mechanism": "vacancy", "path": "the easiest"}, "method": {"name": "r²SCAN in a supercell, on paths from nudged elastic bands in the learned potential PET-MAD", "program": "The DFT code, with UPET 0.3.1 and ASE 3.30 for the paths"}, "notes": ["The barrier is the least energy, above the lowest form of one isolated vacancy, at which the hops that were found join into an endless path. The energy to make the vacancy, its binding to other defects, and zero-point motion are left out.", "The supercell has 64 atoms and repeats every 10.0 Å, with the crystal's lattice held. The vacancy is made by removing Cu⁺, against a uniform background charge, so no polaron goes with it.", "The potential's own values, the neighbours at the saddle and the size corrections come from structures that the learned potential PET-MAD relaxed and DFT didn't. The potential was trained on r²SCAN, and has no notion of charge.", "Each energy has its own size correction, for the strain between the defect and its periodic copies, which the potential finds in a cell of 320 atoms.", "The search follows a limited number of forms and hops, and can miss a lower path.", "Fixed settings of the search for hops, unless a run says otherwise: BFGS relaxes the defect's forms to 0.015 eV/Å or for 150 steps, whichever comes first. A band starts with 5 to 9 images between its ends, and has springs of 1 eV/Å² and the improved tangent. FIRE moves it to 0.3 eV/Å or for 25 steps, and then, with its top image climbing and looser limits for the others, to 0.04 eV/Å or for 80 steps. A band that passes a resting place is split there. A top image that hasn't settled is then moved on its own, by BFGS. A hop is given up if its ends relax to other places, if over 0.12 eV/Å is left on its top image, or if an atom jumps over 2.2 Å between images. In a larger cell BFGS relaxes each form and saddle to 0.01 eV/Å or for 110 steps, with a saddle kept from moving along its band. Any band still running 120 minutes into the search is stopped, and so is any relaxation at 180 minutes.", "Fixed settings of DFT's correction of a hop: it takes up to 10 quasi-Newton steps, which start from the potential's force constants and move no atom over 0.2 Å. They end once the next is predicted to change the energy by under 0.02 eV, or 0.06 after the last that is allowed, and that change is added. A saddle whose first forces reach 0.15 eV/Å (rms) is also tested by a step off it, if any step is left.", "The remaining notes are on the crystal's structure and ground state.", "r²SCAN puts Cu's and Ag's filled d levels too high, so such a compound's gap is typically 0.6 to 1.1 eV too narrow, and can close."], "caution": "Some of these results are doubtful; see the notes after them.", "values": {"barrier_eV": 0.83, "path_crosses_the_crystal": "in all three directions", "hops_calculated_in_DFT": [{"between": "two Cu sites", "length_Å": 3.37, "direction": "along ⟨201⟩", "saddle_above_the_lowest_form_eV": 0.83}], "neighbours_of_the_moving_ion": {"at_the_limiting_saddle": "3 S at 2.15 to 2.32 Å, 1 more S at 2.66 Å and 2 B at 2.69 Å", "nearest_other_atom_there": "S at 2.69 Å", "nearest_S_there_had_they_not_moved": "1.99 to 2.41 Å", "nearest_S_when_it_is_on_its_lattice_site": "4 at 2.26 Å"}, "size_correction_in_the_barrier_eV": 0.0, "by_the_learned_potential_alone": {"barrier_eV": 0.8, "energies_along_the_limiting_hop_without_size_correction_eV": [0.0, 0.2, 0.5, 0.71, 0.8, 0.7, 0.48, 0.19, 0.0], "limiting_hop_bows_by_Å": 0.5}}, "structure": {"cell": {"a": 4.988, "c": 9.041}, "sites": [["Cu", "4a", 0, 0, 0], ["B", "4b", 0, 0, 0.5], ["S", "8d", 0.303, 0.25, 0.125]], "relaxed_in": "r²SCAN", "starting_structure": "a calculated one from the Materials Project"}, "ground_state": {"method": "r²SCAN", "program": "dft", "energy_above_hull_meV_per_atom": 0, "magnetic_order": "none"}, "notes_on_the_results": {"notes": ["For the vacancy and the saddle, DFT's energy is that of a structure which the potential relaxed and DFT didn't, since DFT's forces on it were already small.", "On the potential's vacancy and saddle, r²SCAN found forces of 0.06 eV/Å (rms), so small that the energy to be gained by relaxing was only estimated.", "In the supercell the potential has 0.80 eV for the saddle that limits its own easiest path, and on the same structures, with no atom moved, a second potential, PET-OMat, has 0.77 eV."]}, "run_times": {"this_property": ["The learned potential PET-MAD, relaxations and nudged elastic bands for a vacancy's hops (63 atoms, at least 1 path, minima and saddles relaxed again with 319 atoms): 61 s on 16 vCPUs (AMD EPYC).", "The learned potential PET-MAD, finite-difference Hessian to precondition DFT's steps, 2 runs (63 atoms): 32 to 33 s each on 4 vCPUs (AMD EPYC).", "r²SCAN single point, 2 runs (63 atoms, 1 k-point, charged cell): 17 to 19 s each on 4 vCPUs (AMD EPYC).", "Together these used 23 vCPU-minutes."]}}